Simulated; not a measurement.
{"property": "adsorption energy", "adsorbate": "AlMe2(OiPr)", "adsorbate_name": "isopropoxodimethylaluminium", "adsorbate_formula": "C5H13AlO", "surface": "bare MgO(100)", "series": ["Adsorption of compounds of Al on bare MgO(100), changing the ligands", "Adsorption of AlMe2(OiPr) on bare oxides, changing the oxide"], "definition": "The energy of the slab with one adsorbate, less those of the relaxed clean slab and the free adsorbate, so that a negative one means binding. It has no zero-point, thermal or spin–orbit term.", "method": "Plane-wave PAW DFT, with a dipole correction and Gaussian smearing of 0.01 eV, extrapolated to none. r²SCAN+rVV10 relaxed the slabs at a cutoff of 570 eV with the Γ point. rev-vdW-DF2, RPBE-D3, HSE06-D3 and ωB97M-V are self-consistent single points on those structures, at 510 eV (570 for ωB97M-V). D3 is the dftd3 library's, with zero damping for RPBE and Becke–Johnson damping for HSE06. The free adsorbate is in a box, at Γ, relaxed from a conformer that the learned potential OrbMol chose. The DFT code's cutoffs are the middle of a smooth edge, and its single points have its search for lower electronic states. The slab's runs have no spin, and that with the adsorbate was tested for a magnetic state.", "slab": "The slab was cut from the bulk crystal, with 3 planes, of which the lowest is held. Its back is bare and relaxed. Its cell has 48 Mg and 48 O, and one adsorbate on one side, which is 0.71 per nm².", "search": "The learned potential PET-MAD with D3 and another learned potential proposed poses from 240 starts and 48 further moves. DFT took a few steps in 8 trials, and went on to relax 4. The search was for the whole molecule, and didn't look for its reactions, whose products may lie much lower. Starts were put in contact, so a barrier may lie between the gas and a structure here.", "known_errors": "Against 25 measured energies of small molecules on bare MgO, TiO₂ and ZnO, r²SCAN+rVV10 passed our check. It missed them by 0.12 eV on average (20% of their mean), always binding too strongly, and changes between like cases by 0.08 eV (23%). The other methods' errors in the energies were 9% in rev-vdW-DF2, 17% in RPBE-D3, 24% in HSE06-D3 and 19% in ωB97M-V. None of those adsorbates had Al, so this case counts as unchecked. In 76 adsorptions of molecules on silicon and, less often, its oxide and nitride, mostly weak ones, the mean differences from our values corrected to CCSD(T) were 8% (0.05 eV) for r²SCAN+rVV10, 10% for rev-vdW-DF2, 12% for ωB97M-V, 15% for RPBE-D3 and 17% for HSE06-D3. In 70 random cases, two searches that were at least as thorough as this one differed by over 0.05 eV in five (by up to 1.2 eV, or about 50%), and in a sixth only one of them found a minimum with the molecule whole. So a lower structure is missed in a few per cent or more. In 25 cases, 1.3 to 2 times the area moved the energy by 0.02 eV on average (1%), and 0.19 at most. In 27 cases on nine crystalline faces, a slab half as thick again moved it by 0.01 eV on average (1%) and 0.08 at most, but on rutile TiO₂(110) the thickness moved it by up to 0.3 eV (12%).", "notes": ["The energies count from a single molecule, but its vapour can be largely dimers or larger clusters, from which it would bind less strongly."], "adsorption_energy_eV": {"r²SCAN+rVV10": -2.69, "rev-vdW-DF2": -2.25, "RPBE-D3": -2.56, "HSE06-D3": -3.03, "ωB97M-V": -2.69}, "agreement": "The 5 functionals agree on the sign. They span 0.78 eV, or 29% of r²SCAN+rVV10's value.", "log10_of_the_desorption_rate_per_s": {"about": "Only an estimate, which takes the binding energy for the barrier. Its prefactor of 1e16 per second is assumed, and could be off by two or three powers of ten. Each 0.1 eV of error in the energy is about another, and r²SCAN+rVV10 mostly binds too strongly, so the true rate is probably higher, and may lie outside the range. A reaction may come first.", "150 °C": {"r²SCAN+rVV10": -16, "range_over_the_functionals": [-20, -11]}, "300 °C": {"r²SCAN+rVV10": -8, "range_over_the_functionals": [-11, -4]}}, "in_r²SCAN+rVV10": {"geometry": {"about": "A bond here is a distance within 0.4 Å of the sum of two covalent radii, or 0.3 Å with H.", "binding": "Its Al is bonded to 1 O of the surface; its O is bonded to 1 Mg of the surface.", "bonds_to_the_surface": {"adsorbate Al (which had bonds to 2 C and 1 O) to surface O (which had bonds to 5 Mg)": {"ang": [1.83], "bond_index_ICOBI": [0.62]}, "adsorbate O (which had bonds to 1 C and 1 Al) to surface Mg (which had bonds to 5 O)": {"ang": [2.04], "bond_index_ICOBI": [0.11]}}, "height_of_its_lowest_Al_over_the_outermost_Mg_and_O_ang": 2.1, "its_most_changed_bonds_free_and_adsorbed_ang": {"Al–O": [[1.698, 1.773]], "Al–C": [[1.94, 1.981], [1.949, 1.983]]}, "largest_move_in_the_slab_but_for_H_ang": {"O": 0.27}, "shortest_distance_to_its_periodic_images_ang": 5.87}, "parts_of_the_energy_eV": {"straining_the_slab": 0.55, "straining_the_adsorbate": 0.81, "between_its_periodic_images_without_the_slab": 0.0, "joining_the_two_in_those_shapes": -4.05}, "rVV10's_term_within_the_whole_eV": -0.5, "bader_charges_e": {"net_on_the_adsorbate's_atoms": -0.08, "at_its_closest_bonds_before_and_after": {"adsorbate Al (which had bonds to 2 C and 1 O)": [2.4, 2.47], "surface O (which had bonds to 5 Mg)": [-1.74, -1.77], "adsorbate O (which had bonds to 1 C and 1 Al)": [-1.43, -1.45], "surface Mg (which had bonds to 5 O)": [1.74, 1.75]}}, "dipole_of_the_free_adsorbate_debye": 0.88, "shift_of_the_vacuum_level_on_adsorption_eV": 0.24, "other_relaxed_structures": [{"binding": "Its Al is bonded to 1 O of the surface; its O is bonded to 1 Mg of the surface.", "closest_bonds": ["adsorbate Al (which had bonds to 2 C and 1 O) to surface O (which had bonds to 5 Mg), 1.84 Å", "adsorbate O (which had bonds to 1 C and 1 Al) to surface Mg (which had bonds to 5 O), 2.04 Å"], "energy_from_the_same_zero_eV": -2.63}], "structure": {"about": "In Å, from the slab's nearest atom, with z along the outward normal.", "cell_ang": [[11.866, 0.0, 0.0], [0.0, 11.866, 0.0], [0.0, 0.0, 28.0]], "adsorbate": ["Al -0.13 -0.15 1.82", "C -0.81 1.55 2.59", "H -0.08 2.36 2.60", "H -1.07 1.35 3.64", "H -1.73 1.97 2.15", "C 1.56 -0.86 2.57", "H 2.38 -0.14 2.59", "H 1.97 -1.78 2.13", "H 1.35 -1.13 3.62", "C -1.66 -3.49 3.01", "C -1.96 -1.99 3.00", "C -3.46 -1.72 3.04", "O -1.39 -1.39 1.85", "H -1.99 -3.95 3.94", "H -0.59 -3.66 2.88", "H -2.20 -3.97 2.19", "H -1.50 -1.55 3.89", "H -3.65 -0.65 2.95", "H -3.95 -2.24 2.21", "H -3.90 -2.08 3.97"], "nearest_atoms_of_the_slab": ["O 0.00 0.00 0.00", "Mg -1.60 -1.60 -0.17", "Mg 1.51 -1.56 -0.27", "Mg -1.56 1.51 -0.27", "Mg -1.51 -4.49 -0.31", "Mg -4.49 -1.51 -0.31", "O -3.03 -3.03 -0.30", "O 2.95 -3.01 -0.28", "O -3.00 2.95 -0.28", "O 2.94 -0.02 -0.30", "O -0.02 2.94 -0.30", "O -3.01 -0.01 -0.30", "O -0.01 -3.01 -0.30", "Mg 1.51 1.51 -0.32", "O -3.00 -5.97 -0.27", "O -5.97 -3.00 -0.27", "Mg -4.49 -4.49 -0.32", "Mg 4.43 -1.51 -0.31", "Mg -1.51 4.43 -0.31", "Mg 1.45 -4.49 -0.32", "Mg -4.49 1.45 -0.31", "O -0.03 -5.97 -0.28", "Mg 1.45 4.43 -0.31", "O -5.97 -0.03 -0.28", "Mg 4.43 1.45 -0.31"]}}, "orbital_levels_from_the_vacuum_eV": {"about": "A thin slab's edges differ from a thick crystal's, and may be those of either face. An empty level within 1.2 eV of the vacuum is left out.", "r²SCAN+rVV10": {"clean_slab_over_the_whole_zone": {"highest_filled": -5.45, "lowest_empty": -1.36}, "free_adsorbate": {"highest_filled": -6.43}, "with_the_adsorbate_on_the_mesh": {"highest_filled": -5.66, "lowest_empty": -1.52, "shares_of_those_on_the_adsorbate": [0.2, 0.07]}}, "HSE06": {"clean_slab_over_the_whole_zone": {"highest_filled": -6.1, "lowest_empty": -1.22}, "free_adsorbate": {"highest_filled": -7.13}, "with_the_adsorbate_on_the_mesh": {"highest_filled": -6.34, "lowest_empty": -1.41, "shares_of_those_on_the_adsorbate": [0.38, 0.07]}}}, "runs_below": "They are those on the slab with its adsorbate, and any that ran out of memory. The references' had like inputs, and are left out with their warnings. The first steps were stopped after six on purpose, which the DFT code can call a failure.", "run_times": ["run in the DFT code that needed more memory: 39 s on 8 vCPUs (AMD EPYC).", "relaxations with a learned potential, and not DFT (116 atoms): 53 s on one shared H100.", "search for poses with the learned potential PET-MAD-S 1.6.0 and D3 (116 atoms): 1,175 s on 16 vCPUs (AMD EPYC).", "r²SCAN+rVV10 first steps from several poses in the DFT code, 2 runs (116 atoms): 325 to 798 s each on 8 vCPUs (AMD EPYC, Intel Xeon).", "r²SCAN+rVV10 relaxation, 3 runs (116 atoms): 30 to 367 s each on 8 vCPUs (AMD EPYC).", "r²SCAN+rVV10 single point, 2 runs (116 atoms): 101 to 249 s each on 8 vCPUs (AMD EPYC).", "rev-vdW-DF2 and RPBE single points (116 atoms): 44 s on 8 vCPUs (AMD EPYC).", "HSE06 single point (116 atoms): 338 s on 8 vCPUs (AMD EPYC).", "ωB97M-V single point (116 atoms): 1,169 s on 8 vCPUs (AMD EPYC)."]}